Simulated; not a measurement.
{"formula": "KPO3", "space_group": "Pnma", "property": "phonon spectrum", "method": {"name": "harmonic phonons by finite displacements in r²SCAN", "program": "Our DFT code for the forces and phonopy 4.13 for the interpolation, with our own scripts for the force constants and sums", "known_error": "In our tests of r²SCAN, 11 of 136 crystals with a measured structure had an imaginary mode, and in 7 crystals whose lowest mode was at 20i to 73i cm⁻¹, VASP's lay within 9 cm⁻¹ of it."}, "notes": ["The force constants are from frozen waves at 8 distinct wavevectors, on a superlattice that is at least 8 Å across.", "The LO–TO splitting is from Born charges and ε∞ found by perturbation theory in our DFT code with r²SCAN.", "The optical frequencies at Γ are without the shift of the longitudinal modes.", "The zone's boundary is listed only where a wave doubles the cell.", "The dispersion's lines are in the reciprocal axes of the conventional cell, and run from Γ up to the wave that doubles the primitive cell. A point with * is interpolated, which is least sure for the lowest branches, and can make a real mode imaginary. At ζ = 0 the longitudinal modes have their shift for that direction. On a superlattice under 10 Å across, a low mode with * can be off by half or more, as one was in our test of HfVGe.", "A negative frequency is an imaginary one.", "Wavevectors q are in the reciprocal axes of the conventional cell.", "The remaining notes are on the crystal's structure and ground state.", "The gap in r²SCAN is typically 20 to 30% too narrow, by our tests."], "caution": "Some of these results are doubtful; see the notes after them.", "values": {"has_imaginary_modes": true, "most_imaginary_frequency_cm-1": -52, "most_imaginary_at": "Γ", "highest_frequency_cm-1": 1319, "optical_frequencies_at_gamma_cm-1": [-52, -20, 20, 44, 50, 52, 80, 105, 113, 113, 115, 118, 122, 122, 128, 133, 136, 137, 140, 142, 142, 221, 235, 277, 282, 284, 285, 387, 388, 408, 410, 420, 420, 449, 459, 516, 519, 535, 536, 592, 598, 633, 637, 757, 765, 865, 865, 1010, 1024, 1086, 1150, 1151, 1155, 1246, 1254, 1257, 1267], "highest_longitudinal_frequency_at_gamma_cm-1": 1319, "frequencies_at_zone_boundary_cm-1": {"q = (0, 1/2, 1/2)": [-44, -44, 67, 67, 78, 78, 83, 83, 102, 102, 105, 105, 112, 112, 115, 115, 127, 127, 136, 136, 147, 147, 156, 156, 216, 216, 280, 280, 284, 284, 388, 388, 406, 406, 421, 421, 453, 453, 516, 516, 545, 545, 593, 593, 633, 633, 758, 758, 865, 865, 1012, 1012, 1082, 1082, 1149, 1149, 1278, 1278, 1306, 1306], "q = (0, 0, 1/2)": [-41, -41, 15, 15, 33, 33, 49, 49, 52, 52, 109, 109, 117, 117, 120, 120, 133, 133, 136, 136, 141, 141, 154, 154, 229, 229, 280, 280, 284, 284, 387, 387, 409, 409, 420, 420, 462, 462, 518, 518, 535, 535, 599, 599, 635, 635, 766, 766, 865, 865, 1024, 1024, 1150, 1150, 1156, 1156, 1249, 1249, 1263, 1263], "q = (0, 1/2, 0)": [-26, -26, 44, 44, 82, 82, 85, 85, 103, 103, 109, 109, 112, 112, 113, 113, 128, 128, 130, 130, 152, 152, 152, 152, 216, 216, 282, 282, 283, 283, 388, 388, 406, 406, 421, 421, 453, 453, 516, 516, 545, 545, 593, 593, 633, 633, 758, 758, 865, 865, 1012, 1012, 1082, 1082, 1149, 1149, 1277, 1277, 1307, 1307], "q = (1/2, 0, 0)": [-17, -17, 44, 44, 80, 80, 84, 84, 86, 86, 100, 100, 117, 117, 122, 122, 123, 123, 137, 137, 142, 142, 156, 156, 278, 278, 289, 289, 314, 314, 319, 319, 461, 461, 463, 463, 487, 487, 498, 498, 498, 498, 499, 499, 744, 744, 744, 744, 974, 974, 983, 983, 1117, 1117, 1121, 1121, 1253, 1253, 1256, 1256], "q = (1/2, 0, 1/2)": [17, 17, 37, 37, 85, 85, 86, 86, 90, 90, 90, 90, 117, 117, 122, 122, 129, 129, 131, 131, 145, 145, 153, 153, 283, 283, 285, 285, 315, 315, 318, 318, 461, 461, 462, 462, 492, 492, 493, 493, 498, 498, 498, 498, 744, 744, 744, 744, 976, 976, 981, 981, 1117, 1117, 1121, 1121, 1254, 1254, 1256, 1256], "q = (1/2, 1/2, 1/2)": [64, 64, 64, 64, 78, 78, 78, 78, 107, 107, 107, 107, 109, 109, 109, 109, 140, 140, 140, 140, 149, 149, 149, 149, 277, 277, 277, 277, 324, 324, 324, 324, 460, 460, 460, 460, 489, 489, 489, 489, 504, 504, 504, 504, 741, 741, 741, 741, 969, 969, 969, 969, 1115, 1115, 1115, 1115, 1268, 1268, 1268, 1268], "q = (1/2, 1/2, 0)": [71, 71, 71, 71, 79, 79, 79, 79, 93, 93, 93, 93, 118, 118, 118, 118, 138, 138, 138, 138, 150, 150, 150, 150, 277, 277, 277, 277, 324, 324, 324, 324, 460, 460, 460, 460, 489, 489, 489, 489, 504, 504, 504, 504, 741, 741, 741, 741, 969, 969, 969, 969, 1115, 1115, 1115, 1115, 1268, 1268, 1268, 1268]}, "dispersion_cm-1": {"(ζ, 0, 0)": {"ζ = 0": [-52, -20, 0, 0, 0, 20, 44, 50, 52, 80, 105, 113, 113, 117, 118, 121, 122, 128, 133, 136, 137, 140, 142, 159, 221, 239, 277, 282, 284, 285, 387, 388, 408, 420, 420, 425, 449, 459, 516, 535, 536, 581, 592, 598, 633, 652, 757, 765, 865, 964, 1010, 1024, 1086, 1150, 1155, 1157, 1246, 1254, 1257, 1267], "ζ = 1/4*": [-45, -34, 41, 47, 61, 65, 65, 70, 85, 89, 100, 100, 106, 115, 118, 123, 128, 134, 134, 137, 140, 143, 148, 173, 230, 243, 287, 288, 293, 298, 352, 353, 419, 428, 456, 457, 458, 462, 508, 524, 526, 541, 548, 549, 680, 691, 765, 775, 918, 967, 1002, 1012, 1094, 1125, 1140, 1145, 1248, 1254, 1256, 1263], "ζ = 1/2": [-17, -17, 44, 44, 80, 80, 84, 84, 86, 86, 100, 100, 117, 117, 122, 122, 123, 123, 137, 137, 142, 142, 156, 156, 278, 278, 289, 289, 314, 314, 319, 319, 461, 461, 463, 463, 487, 487, 498, 498, 498, 498, 499, 499, 744, 744, 744, 744, 974, 974, 983, 983, 1117, 1117, 1121, 1121, 1253, 1253, 1256, 1256]}, "(0, ζ, 0)": {"ζ = 0": [-52, -20, 0, 0, 0, 20, 44, 50, 52, 80, 105, 113, 113, 115, 118, 121, 122, 128, 136, 137, 140, 142, 142, 187, 221, 235, 277, 282, 284, 285, 387, 388, 408, 410, 420, 420, 449, 459, 516, 519, 536, 545, 592, 598, 633, 637, 757, 765, 865, 865, 1010, 1024, 1086, 1150, 1151, 1155, 1246, 1257, 1267, 1319], "ζ = 1/4*": [-44, 9, 23, 50, 63, 66, 67, 71, 83, 86, 93, 96, 110, 112, 120, 120, 128, 130, 132, 132, 146, 147, 151, 176, 218, 228, 279, 282, 284, 284, 388, 388, 407, 407, 420, 420, 450, 457, 515, 517, 542, 545, 592, 597, 634, 634, 757, 762, 865, 865, 1009, 1021, 1082, 1114, 1150, 1150, 1266, 1267, 1284, 1317], "ζ = 1/2": [-26, -26, 44, 44, 82, 82, 85, 85, 103, 103, 109, 109, 112, 112, 113, 113, 128, 128, 130, 130, 152, 152, 152, 152, 216, 216, 282, 282, 283, 283, 388, 388, 406, 406, 421, 421, 453, 453, 516, 516, 545, 545, 593, 593, 633, 633, 758, 758, 865, 865, 1012, 1012, 1082, 1082, 1149, 1149, 1277, 1277, 1307, 1307]}, "(0, 0, ζ)": {"ζ = 0": [-52, -20, 0, 0, 0, 20, 44, 50, 52, 80, 107, 113, 113, 115, 118, 122, 128, 133, 136, 137, 140, 142, 142, 168, 221, 235, 277, 282, 284, 285, 387, 388, 408, 410, 420, 420, 459, 466, 516, 519, 535, 536, 598, 599, 633, 637, 765, 766, 865, 865, 1024, 1024, 1150, 1151, 1155, 1157, 1246, 1254, 1257, 1267], "ζ = 1/4*": [-49, -28, 8, 18, 19, 26, 46, 46, 51, 72, 108, 108, 115, 117, 120, 125, 126, 134, 136, 136, 140, 142, 145, 164, 224, 234, 278, 283, 283, 285, 387, 388, 408, 410, 420, 420, 460, 465, 517, 518, 535, 535, 598, 599, 634, 636, 765, 766, 865, 865, 1024, 1024, 1150, 1151, 1156, 1156, 1246, 1252, 1260, 1266], "ζ = 1/2": [-41, -41, 15, 15, 33, 33, 49, 49, 52, 52, 109, 109, 117, 117, 120, 120, 133, 133, 136, 136, 141, 141, 154, 154, 229, 229, 280, 280, 284, 284, 387, 387, 409, 409, 420, 420, 462, 462, 518, 518, 535, 535, 599, 599, 635, 635, 766, 766, 865, 865, 1024, 1024, 1150, 1150, 1156, 1156, 1249, 1249, 1263, 1263]}}, "density_of_states": {"bin_width_cm-1": 100, "percent_of_modes": [15, 23, 9, 5, 11, 9, 2, 4, 1, 4, 3, 5, 6, 0], "percent_imaginary": 2.3}, "mean_frequency_cm-1": null, "zero_point_energy_meV_per_atom": null, "vibrational_entropy_J_per_K_mol_atoms": null, "isochoric_heat_capacity_J_per_K_mol_atoms": null}, "structure": {"cell": {"a": 4.451, "b": 5.832, "c": 12.434}, "sites": [["K", "4c", 0.2234, 0.25, 0.0918], ["P", "4c", 0.3286, 0.25, 0.8275], ["O", "4c", 0.1768, 0.25, 0.7094], ["O", "8d", 0.2316, 0.53, 0.384]], "relaxed_in": "r²SCAN", "starting_structure": "a calculated one from the Materials Project"}, "ground_state": {"method": "r²SCAN", "program": "our DFT code", "energy_above_hull_meV_per_atom": 13, "magnetic_order": "none"}, "notes_on_the_results": {"notes": ["There are imaginary modes at 5 of the 8 wavevectors that were calculated. The lowest calculated mode is 52i cm⁻¹ at Γ. It has 96% of its kinetic energy on O. O moves furthest. So the crystal would distort at 0 K, unless zero-point motion prevents it. Heat can make such a structure stable, which harmonic phonons can't show.", "The sums over the modes don't count as values, since they need every mode to be real. With every imaginary mode, which is 2.3% of all, taken as a real one of the same size, the sums over the zone give a mean frequency of 449 cm⁻¹, a zero-point energy of 83.6 meV per atom, and at 298 K an entropy of 22.8 and a heat capacity of 17.1 J/(K·mol of atoms). The lowest gap in the spectrum runs from 187 to 215 cm⁻¹.", "The remaining notes are on the crystal's structure and ground state.", "The crystal lies 13 meV per atom above another structure of this formula, one from the Materials Project in space group P2_1/c."]}, "run_times": {"this_property": ["Our DFT code, r²SCAN single point (20 atoms, 48 k-points): 20 s on 4 vCPUs (Intel Xeon).", "Our DFT code, r²SCAN single point, 79 runs: from 4 s (20 atoms, 48 k-points) to 38 s (40 atoms, 24 k-points) on 16 vCPUs, summing to 23 min.", "Our DFT code, r²SCAN DFPT permittivity and Born charges with their ground state (20 atoms, 36 k-points, further k-points of its own for the field's response): 29 s on 16 vCPUs (Intel Xeon).", "phonopy, phonon spectrum and thermal properties from given force constants (20 atoms): 4 s on 4 vCPUs (AMD EPYC).", "phonopy, phonon density of states from given force constants (20 atoms): 2 s on 4 vCPUs (AMD EPYC).", "phonopy, phonon dispersion from given force constants (20 atoms): 2 s on 4 vCPUs (AMD EPYC).", "Together these used 6.3 vCPU-hours."]}}